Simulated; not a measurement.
{"film": "amorphous In–Ga–Zn oxide (In:Ga:Zn = 2:2:1)", "defect": "a proton", "series": "Protons in whole cells of amorphous In–Ga–Zn oxides, from film to film", "method": "Plane-wave PAW DFT in our DFT code, at the one k-point (¼, ¼, ¼) and at the film's own fixed lattice. r²SCAN found the structures, with the middle of a smooth cutoff at 330 eV in the searches and then at 540 eV. HSE06, DD-PBE0 and HISS are single points at those structures, at 510 eV. DD-PBE0 has 1/ε∞ = 0.278 of exact exchange, by the film's calculated ε∞, and HISS is a double range-separated hybrid. An even number of electrons was relaxed without spin, and then tested for a lower magnetic state in r²SCAN, but not in the hybrids. \"HSE06, relaxed\" has each structure converged again in HSE06. The search alone was at the k-point (½, ½, ½). A site is named by the metals about its O in the perfect film. The proton was relaxed from three starts on every O, and from more on the lower ones, with no anneal of the film. The hydride was relaxed in holes throughout the cell, and again about the lowest. A minimum or a hop wasn't kept if its atoms that move over 0.5 Å are 20 or more, and form a chain across the cell, and so join their own images. A glass can relax for good when it's disturbed. So at low or limiting minima the defect was undone and the film relaxed, and any gain of over 0.05 eV was added back there, and at each minimum that is nearer to that film than to the first. That test can miss a gain, so a low site may still owe some of its depth to one. It can also find a gain that a form hadn't taken, which puts that form too high. At −1, H was also searched throughout the cell as a hydroxyl beside two electrons that metals trap, mostly by drawing two metals together as the O between them made way. That search was at (¼, ¼, ¼), and passed over any form whose undoing left the glass itself lower. Each such form has its own correction for images. It had no hops, so how fast it arises is unknown. The table's energies are r²SCAN single points at 540 eV on the search's structures. An O's lowest minimum may also be one that the search for hops came upon, and the low sites were searched hardest. The cell's lowest were relaxed again at 540 eV. A linear fit of ours, of the hybrids' energies to interatomic distances, then picked any further minima of charge +1 that a hybrid might put under the lowest, and up to three of those were converged too. One was passed over if it lay in another relaxed film, or if its own or a neighbour's undoing showed a gain in r²SCAN, or by that fit one of over half its depth in a hybrid. No value is the fit's. A formation energy has the Fermi level at the same method's conduction edge, with the atoms at rest, counts O from ½O₂ and H from ½H₂, and has Kumagai and Oba's correction for a charge's images, as the mean over the cell's converged structures at that charge. The level is the Fermi level at which the lowest forms that were found at the two charges tie, wherever they lie in the cell. It's counted from that edge, so one in the gap is negative. Lengths, charges and harmonic wavenumbers are r²SCAN's. In, Ga and Zn count as bonded to O within 2.65, 2.35 and 2.5 Å, and to H within 2.45, 2.2 and 2.25. A bond to O is broken or made if it passes that by 0.15 Å on both sides.", "film's_making": "The film is modelled by 8 cubic, periodic and stoichiometric cells of 168 atoms, with no surface and no hydrogen of their own. A learned potential cooled each from a melt, at 10 K/ps from 1,900 to 700 K, at no pressure. r²SCAN relaxed the cells to zero pressure, though a cube keeps a shear stress of about 1 GPa, and aged them: it put a vacancy (neutral, and +2) or a proton at each O, or a hydride beside each metal atom, relaxed, undid that and relaxed again, and kept any form that was over 0.04 eV lower with no O–O or metal–metal bond. A wider search can still find lower ones. A sputtered or ALD film isn't made so, and its structure may differ.", "known_errors": "In six cells of different compositions, r²SCAN's search for the proton went on with more starts at every O and about 70% more hops, which lowered the lowest site in one, by 0.06 eV. An anneal by a learned potential, of 32 ps at up to 900 K, then led to a deeper site in two, by 0.12 and 0.18 eV (9 and 15% of the long-range barrier), or in all six, by up to 0.5, if changes that span the cell count. None of those cells was of lowered density. Some of a site's depth in a hybrid may be a gain of the film's that r²SCAN lacks. The remaining tests were of defects at single sites in such films. Forms in five compositions were relaxed again in cells eight times as large, in r²SCAN at the lower cutoff and with no new search. Some bare vacancies then gave their electrons to the band, and fell by 0.4 to 1.5 eV (30% of r²SCAN's gap or more), so the small cell can hold forms that a film wouldn't. They were all three neutral ones whose filled level lay within 0.3 eV of the conduction edge, three of 13 from there to 0.7, and seven of nine at +1 within 0.6, but none of 13 deeper forms. With electrons kept at the defect, 39 levels moved by 0.05 eV (root mean square; 4% of that gap), and 81 formation energies by 0.06, but 20 others, in which more than five atoms move over 0.5 Å, by 0.18 (15%). At the same structures, 16 r²SCAN levels differed in VASP by 0.04 eV, and 40 formation energies by 0.07 (root mean squares; 3 and 5% of the gap). From each method's conduction edge, 29 levels lay on average 0.57 eV higher in r²SCAN than in the RPA with G₀W₀'s edge, and 0.40 higher in HSE06 (19 and 14% of G₀W₀'s gap). DD-PBE0's and HISS's differed from the RPA's by 2 and 5% of it (root mean squares), though their gaps are 17% wider. Those tests were made before the hydroxyl was searched at −1. With about twice the starts its energy stayed within 0.05 eV at 17 of 24 sites, fell at six, by up to 0.3 eV (about 25% of r²SCAN's gap), and rose at one, by 0.4. A site then also starts from the whole cell's other minima, which lowered about one in eight, by a median of 0.3 eV and up to 1.2. Others may be missed by as much. In cells eight times as large, 20 forms with two electrons trapped beside one H were relaxed again too. Five of the nine whose filled level lay over r²SCAN's conduction edge or within 0.3 eV of it gave them to the band, but none of 11 deeper ones. With their electrons kept, their levels moved by 0.05 eV (root mean square; 3% of r²SCAN's gap). With the hydroxyl, 13 r²SCAN levels differed in VASP by 0.02 eV (2% of the gap), and 11 lay on average 0.57 eV over the RPA's, HSE06's 0.36 over, DD-PBE0's 0.04 under and HISS's 0.06 over (19, 12, 1 and 2% of G₀W₀'s gap). The correction for images puts its whole charge at the H, which by a model of two point charges lowers its level by about 0.02 eV.", "lab_check": "We found no measured thermodynamic level or formation energy of this defect in an amorphous film, so those and their trends with composition are unchecked. r²SCAN and HSE06 make H a shallow donor in crystalline ZnO, In₂O₃ and β-Ga₂O₃, as H or muonium is observed to be, while DD-PBE0 and HISS put its (+1/−1) level 0.3 eV under β-Ga₂O₃'s conduction edge. In dense amorphous InGaZnO₄ each method makes the lowest H⁺ stabler than the lowest H⁻ up to the conduction edge, in all eight cells, and in HSE06 no neutral atom was stable at any of 58 sites, as measured carriers and muons imply. A hydroxyl beside two trapped electrons, which was searched after that check, is stabler than the cell's lowest H⁺ at the edge in one of them in DD-PBE0 and HISS, and in none in r²SCAN or HSE06. With no bar set, H⁻'s filled level there (at the 50 or so sites where it stood out from the valence band) was on average 27% shallower in HSE06 than a measured state that grows with H but may be OH's, and 3 to 6% deeper in HISS and DD-PBE0. Five of hydrogen's harmonic wavenumbers in crystalline ZnO and In₂O₃ were 5.3% from measured ones in r²SCAN (root mean square, with the stretches' anharmonicity taken out), which just misses our bar of 5%. HSE06's gap of amorphous InGaZnO₄ is 21% under measured ones, and DD-PBE0's and HISS's are 8 to 9% over.", "cell": {"name": "cell 7", "atoms": "In28 Ga28 Zn14 O98", "side_Å": 12.85, "film's_density_g/cm³": 5.88, "defects_per_cm³": "5e+20"}, "table_in_r²SCAN": {"columns": "the O and its metals; and at its lowest minimum, H's distances to that O and to the next in Å, the furthest move of an atom of the film in Å, and the energy. Energies are in eV, over the table's lowest.", "rows": ["70 Ga3 1.011 1.58 0.6 0.83", "71 In2Ga2 0.981 1.77 0.9 0.63", "72 In3Zn 0.969 2.16 1.1 1.13", "73 In3Ga 1.028 1.54 0.4 1.38", "74 InGaZn2 0.997 1.73 1.9 0.44", "75 Ga3 0.991 1.70 0.7 0.49", "76 In4 0.973 2.01 0.6 0.83", "77 InGa2 0.982 1.89 0.8 0.86", "78 In2Ga 0.978 2.16 0.6 0.44", "79 In2Ga 0.981 2.23 0.6 0.96", "80 InGaZn 1.005 1.68 0.7 0.34", "81 InGa2Zn 0.971 2.12 1.1 0.44", "82 GaZn2 1.077 1.40 0.4 0.80", "83 InGaZn2 0.978 1.92 1.0 0.56", "84 InGa2 0.974 2.30 0.9 0.66", "85 In4 0.982 1.76 0.6 1.13", "86 InGa2Zn 0.967 2.12 0.9 0.94", "87 InGa2 0.979 2.20 0.3 1.10", "88 In4 0.997 1.82 1.0 0.97", "89 Ga3 0.998 1.86 0.9 1.13", "90 InGa2 1.009 1.58 0.4 0.64", "91 GaZn2 0.985 2.07 0.6 0.44", "92 InGa2Zn 0.984 1.83 0.4 1.20", "93 In2Ga 0.973 2.24 0.6 0.77", "94 In2Ga 0.978 2.07 0.6 0.60", "95 Ga2Zn2 0.983 2.18 0.8 1.98", "96 In3Zn 0.967 2.64 1.1 0.46", "97 InGa2 1.027 1.55 0.8 0.55", "98 In3 0.966 2.54 0.9 0.59", "99 In2GaZn 0.977 2.10 0.6 0.86", "100 In2Ga 0.975 2.21 0.3 0.68", "101 In3Zn 0.965 2.05 0.9 0.64", "102 InGaZn 0.973 1.96 1.0 0.42", "103 GaZn2 0.997 1.75 0.6 0.40", "104 InGa2Zn 1.000 1.69 0.6 0.91", "105 In3Ga 0.987 1.86 0.3 1.46", "106 InGa2 0.987 1.93 0.7 0.51", "107 InGa2 0.978 1.87 1.0 0.52", "108 InGa2 0.974 2.16 0.9 0.89", "109 In4 1.002 1.65 0.6 1.71", "110 In2Zn 0.995 1.72 0.9 0.00", "111 In2Ga 0.969 2.44 0.2 0.95", "112 In3Zn 0.972 2.28 0.8 1.06", "113 Ga2Zn 1.002 1.82 0.8 1.15", "114 In2GaZn 0.968 2.61 1.3 1.30", "115 In2Ga 0.975 2.42 0.9 0.95", "116 In2Ga 0.986 1.69 0.8 0.59", "117 Ga2Zn 1.031 1.60 0.8 0.66", "118 In3Zn 0.987 1.88 1.5 0.42", "119 InGaZn 0.999 1.73 0.8 0.13", "120 InGa2 0.978 2.25 0.9 0.69", "121 InGa2 0.997 1.71 0.3 0.69", "122 InGaZn2 1.013 1.58 0.9 0.88", "123 In2GaZn 0.996 1.78 0.6 1.07", "124 Ga3 1.017 1.59 0.8 1.02", "125 InGa2Zn 1.055 1.33 1.3 0.41", "126 In2GaZn 0.972 2.02 0.4 1.12", "127 In2Zn 1.035 1.52 0.8 0.56", "128 In2Zn 0.971 2.13 1.1 0.69", "129 In2Zn 0.979 2.13 0.5 1.24", "130 InGa2 0.991 1.90 0.6 0.77", "131 Ga2Zn 0.971 2.24 0.7 0.83", "132 In2GaZn 0.975 2.20 0.7 0.44", "133 InGaZn 0.973 2.32 0.6 0.65", "134 InGa2Zn 0.988 2.04 0.6 1.89", "135 InGa2Zn 0.975 2.08 0.6 0.43", "136 In2Ga 0.973 2.03 0.8 0.64", "137 InGaZn 0.967 2.40 0.8 1.02", "138 Ga2Zn 0.980 1.95 0.7 0.92", "139 In2Ga2 1.014 1.60 0.6 0.82", "140 In2GaZn 0.992 1.84 0.3 1.34", "141 In2Ga2 1.047 1.45 0.5 0.84", "142 InGaZn 0.979 2.03 0.7 0.22", "143 In2GaZn 0.968 2.38 1.0 0.90", "144 In4 0.993 1.91 1.4 0.40", "145 In3Ga 1.032 1.52 0.5 1.48", "146 Ga2Zn 0.974 2.27 0.9 0.47", "147 Ga3 0.993 1.64 0.6 1.42", "148 Ga3 1.005 1.67 1.0 0.71", "149 In2Ga 0.983 2.27 0.3 0.92", "150 In2Ga 1.054 1.40 1.1 0.73", "151 InZn2 0.979 1.95 0.7 0.09", "152 In3Zn 1.007 1.66 0.3 0.75", "153 In3Ga 1.000 1.66 1.1 1.03", "154 In3Zn 0.968 2.22 0.6 0.86", "155 In3Ga 1.031 1.52 0.6 0.47", "156 In2Ga 0.984 2.05 0.8 0.90", "157 In3Ga 1.022 1.56 1.0 0.96", "158 In4 1.010 1.57 0.2 1.39", "159 Ga2Zn 0.997 1.77 0.6 0.90", "160 In2Ga 0.995 1.87 0.4 1.11", "161 InGaZn2 0.998 1.91 0.5 0.94", "162 InGa2 1.029 1.55 0.6 0.41", "163 InGa2 0.978 2.39 0.2 0.98", "164 InZn2 0.973 2.21 0.6 0.50", "165 In3Ga 0.984 1.86 0.6 0.85", "166 Ga3 0.994 1.78 0.2 1.18", "167 In2Ga2 0.977 1.66 0.5 0.36"], "mean_eV": 0.81, "standard_deviation_eV": 0.36, "mean_by_metals_eV": {"InGaZn": "0.46 at 6 sites", "GaZn2": "0.55 at 3 sites", "In2Zn": "0.62 at 4 sites", "In2Ga2": "0.66 at 4 sites", "InGaZn2": "0.71 at 4 sites", "InGa2": "0.71 at 13 sites", "In3Zn": "0.76 at 7 sites", "In2Ga": "0.79 at 13 sites", "Ga2Zn": "0.82 at 6 sites", "InGa2Zn": "0.89 at 7 sites", "Ga3": "0.97 at 7 sites", "In2GaZn": "1.00 at 7 sites", "In4": "1.07 at 6 sites", "In3Ga": "1.09 at 7 sites"}}, "cell's_gap_eV": {"r²SCAN": 1.27, "HSE06": 2.4, "DD-PBE0": 3.38, "HISS": 3.34, "HSE06, relaxed": 2.41}, "lowest_at_charge_+1": [{"site": "O 110 (In2Zn)", "its_metals_in_the_perfect_film_(and_how_many_O_each_has)": "Zn at 1.95 Å (4 O), In at 1.97 Å (5 O), In at 2.15 Å (6 O)", "hydrogen_is": "a hydroxyl", "hydrogen": [{"nearest_O_Å": 0.995, "next_O_Å": 1.72, "between_those_O_Å": 2.66, "nearest_O's_metals": "In at 2.02 Å (5 O), In at 2.18 Å (6 O)", "Bader_charge_e": 0.63}], "H's_wavenumbers_cm⁻¹": [3134, 1146, 844], "film's_change": {"furthest_move": "Ga by 0.90 Å", "move_over_0.5_Å": "2 Ga and 2 Zn", "bonds_broken": "2 Ga–O and 2 Zn–O", "bonds_made": "2 Ga–O and 1 Zn–O"}, "atoms_within_3.5_Å_xyz": "H 0.00 0.00 0.00; O -0.16 -0.97 0.17; O -0.27 1.54 -0.71; In -2.31 -1.06 0.55; Ga -1.28 0.80 -2.14; In 1.21 -1.96 1.28; O -2.24 0.87 1.47; O -0.62 -0.89 -2.62; O 2.53 -0.10 -1.56; Zn 1.21 -1.32 -2.38; O -2.81 0.27 -1.12; In 1.30 2.28 -1.77; Zn -0.73 3.06 0.61; O 2.99 -0.79 1.28; Ga 3.41 0.50 -0.02", "formation_energy_eV": {"r²SCAN": -1.19, "HSE06": -1.0, "DD-PBE0": -0.6, "HISS": -0.65, "HSE06, relaxed": -0.96}}, {"site": "O 151 (InZn2)", "its_metals_in_the_perfect_film_(and_how_many_O_each_has)": "Zn at 1.90 Å (3 O), In at 2.05 Å (5 O), Zn at 2.09 Å (4 O)", "hydrogen_is": "a hydroxyl", "hydrogen": [{"nearest_O_Å": 0.979, "next_O_Å": 1.95, "between_those_O_Å": 2.91, "nearest_O's_metals": "Zn at 2.02 Å (4 O), In at 2.12 Å (5 O)", "Bader_charge_e": 0.59}], "H's_wavenumbers_cm⁻¹": [3483, 1174, 676], "film's_change": {"furthest_move": "Zn by 0.65 Å", "move_over_0.5_Å": "1 Zn", "bonds_broken": "1 Zn–O"}, "atoms_within_3.5_Å_xyz": "H 0.00 0.00 0.00; O 0.68 -0.66 0.25; O -1.40 1.07 -0.83; O -0.49 1.08 2.04; Zn 1.51 0.26 1.83; In 0.99 -1.40 -1.71; Zn -1.60 -0.54 1.95; Ga -1.24 2.27 0.66; O 0.61 2.78 -0.07; O 1.52 0.74 -2.36; Zn -0.36 1.29 -2.60; O -2.71 -1.15 0.48; O -1.02 -2.38 -1.78; Ga -3.02 0.62 -1.48; O -0.31 -1.65 3.00; Ga -2.14 -2.69 -0.34", "formation_energy_eV": {"r²SCAN": -1.1, "HSE06": -0.94, "DD-PBE0": -0.55, "HISS": -0.62, "HSE06, relaxed": -0.89}}, {"site": "O 151 (InZn2)", "its_metals_in_the_perfect_film_(and_how_many_O_each_has)": "Zn at 1.90 Å (3 O), In at 2.05 Å (5 O), Zn at 2.09 Å (4 O)", "hydrogen_is": "a hydroxyl", "hydrogen": [{"nearest_O_Å": 0.983, "next_O_Å": 1.82, "between_those_O_Å": 2.78, "nearest_O's_metals": "Zn at 1.99 Å (4 O), In at 2.12 Å (6 O)", "Bader_charge_e": 0.6}], "H's_wavenumbers_cm⁻¹": [3381, 1118, 766], "film's_change": {"furthest_move": "Zn by 1.08 Å", "move_over_0.5_Å": "2 Zn, 1 In and 1 O", "bonds_broken": "1 In–O and 2 Zn–O", "bonds_made": "3 In–O and 1 Zn–O"}, "atoms_within_3.5_Å_xyz": "H 0.00 0.00 0.00; O -0.74 0.60 0.22; O 1.09 -1.19 -0.86; In -1.61 0.80 -1.70; Zn -0.38 1.71 1.83; In 0.70 -2.73 0.38; In 2.99 -0.33 -0.33; O -0.20 -2.20 2.21; O -0.27 -0.17 -3.19; O 2.54 -1.22 1.61; O 3.05 1.34 0.92", "formation_energy_eV": {"r²SCAN": -1.04, "HSE06": -0.94, "DD-PBE0": -0.56, "HISS": -0.72, "HSE06, relaxed": -0.89}}], "lowest_H⁻_at_charge_−1,_from_177_starts": [{"hydrogen_is": "H on metal", "hydrogen": [{"nearest_O_Å": 2.491, "its_metals": "In at 1.80 Å (5 O), In at 1.85 Å (5 O), Zn at 2.21 Å (4 O)", "Bader_charge_e": -0.45}], "H's_wavenumbers_cm⁻¹": [1886, 766, 516], "film's_change": {"furthest_move": "O by 1.72 Å", "move_over_0.5_Å": "1 O and 1 Zn", "bonds_broken": "1 In–O and 1 Zn–O", "bonds_made": "1 In–O, 2 Ga–O and 2 Zn–O"}, "atoms_within_3.5_Å_xyz": "H 0.00 0.00 0.00; In 0.65 -0.79 1.48; In -0.13 0.91 -1.61; Zn -1.49 1.33 0.93; O -2.31 0.57 -0.72; O 1.63 -1.91 -0.30; O -0.32 0.90 2.39; O -0.35 2.66 -0.17; O -0.66 -0.97 -2.56; O 1.92 0.71 -1.97; O -0.75 -2.50 1.49; O 2.72 0.14 1.48; In 3.07 0.04 -0.50; In -2.62 -1.21 -1.83", "formation_energy_eV": {"r²SCAN": 0.83, "HSE06": 0.73, "DD-PBE0": 0.33, "HISS": 0.46, "HSE06, relaxed": 0.7}}, {"hydrogen_is": "H on metal", "hydrogen": [{"nearest_O_Å": 2.572, "its_metals": "Zn at 1.65 Å (3 O), In at 2.03 Å (5 O)", "Bader_charge_e": -0.44}], "H's_wavenumbers_cm⁻¹": [1470, 826, 583], "film's_change": {"furthest_move": "O by 1.07 Å", "move_over_0.5_Å": "1 O and 2 Ga", "bonds_broken": "2 Ga–O and 1 Zn–O", "bonds_made": "3 Ga–O and 1 Zn–O"}, "atoms_within_3.5_Å_xyz": "H 0.00 0.00 0.00; Zn -0.24 0.50 1.56; In -0.91 -1.01 -1.51; O -2.04 -1.54 0.33; O -0.62 1.02 -2.50; O 0.87 -2.38 -1.23; O 0.86 2.15 1.72; O 2.96 0.08 0.73; O -2.31 1.29 1.76; O 0.58 -0.39 3.13; O -1.30 3.00 -0.31; In 2.87 -1.51 -0.62; Ga 2.62 1.80 1.34", "formation_energy_eV": {"r²SCAN": 1.01, "HSE06": 0.9, "DD-PBE0": 0.48, "HISS": 0.55, "HSE06, relaxed": 0.85}}], "level_(+1/−1)_with_H⁻_alone_at_−1,_from_the_conduction_edge_eV": {"r²SCAN": 1.01, "HSE06": 0.87, "DD-PBE0": 0.47, "HISS": 0.59, "HSE06, relaxed": 0.83}, "methods_agree_on_its_sign": true, "lowest_hydroxyls_beside_two_trapped_electrons_at_charge_−1,_from_383_starts": [{"hydrogen_is": "a hydroxyl", "hydrogen": [{"nearest_O_Å": 0.979, "next_O_Å": 1.84, "between_those_O_Å": 2.8, "nearest_O's_metals": "In at 2.10 Å (5 O), In at 2.22 Å (4 O), In at 2.44 Å (6 O)", "Bader_charge_e": 0.61}], "trapped_electrons": {"of_the_highest_filled_level": "Zn with 3 O has 21% (and gains 0.46 e), In with 4 O has 19% (and gains 0.58 e)", "closest_of_those_metals": "Zn–In at 2.57 Å, against 3.25 in the perfect film"}, "H's_wavenumbers_cm⁻¹": [3426, 876, 852], "film's_change": {"furthest_move": "O by 1.59 Å", "move_over_0.5_Å": "2 O and 1 In", "bonds_broken": "1 In–O and 1 Zn–O", "bonds_made": "2 In–O"}, "atoms_within_3.5_Å_xyz": "H 0.00 0.00 0.00; O -0.09 -0.62 -0.75; O -0.27 1.33 1.25; Ga -1.19 2.17 -0.17; In 1.68 -1.17 -1.74; In -1.14 -2.45 -0.05; O -1.80 1.33 -1.65; O 2.64 -1.11 0.09; O 0.22 -2.65 1.53; O 2.40 1.93 -0.32; In -1.47 -0.44 -2.76; Ga -1.35 1.01 2.72; In 1.79 2.44 1.64", "formation_energy_eV": {"r²SCAN": 0.12, "HSE06": 0.0, "DD-PBE0": -0.38, "HISS": -0.2, "HSE06, relaxed": -0.04}, "notes": ["The film doesn't go back once this form is undone, but in r²SCAN stays 0.58 eV over where it began, which could hide a gain of its own."]}, {"hydrogen_is": "a hydroxyl", "hydrogen": [{"nearest_O_Å": 0.975, "next_O_Å": 2.08, "between_those_O_Å": 2.94, "nearest_O's_metals": "Ga at 2.00 Å (5 O), Zn at 2.04 Å (4 O), In at 2.46 Å (5 O)", "Bader_charge_e": 0.59}], "trapped_electrons": {"of_the_highest_filled_level": "In with 5 O has 20% (and gains 0.60 e), In with 5 O has 11% (and gains 0.37 e), Zn with 4 O has 6% (and gains 0.07 e)", "closest_of_those_metals": "In–Zn at 2.76 Å, against 3.10 in the perfect film"}, "H's_wavenumbers_cm⁻¹": [3555, 1066, 712], "film's_change": {"furthest_move": "O by 1.93 Å", "move_over_0.5_Å": "1 O and 1 Zn", "bonds_broken": "1 In–O and 1 Zn–O", "bonds_made": "2 Ga–O and 2 Zn–O"}, "atoms_within_3.5_Å_xyz": "H 0.00 0.00 0.00; O 0.48 0.63 -0.57; O 0.17 -1.38 1.55; O -1.02 1.19 1.39; Ga 0.94 2.00 0.81; Zn -0.63 0.90 -2.25; O -2.34 -0.77 -0.55; Ga -2.43 1.20 0.13; In 1.46 -1.11 -2.02; Ga -0.99 -0.29 2.54; O 2.31 -1.70 -0.14; Ga 2.21 -0.92 1.58; O 2.01 0.97 1.98; In -1.44 -2.61 -0.36; O -2.27 1.80 -1.68; O 0.07 -2.89 -1.74", "formation_energy_eV": {"r²SCAN": 0.27, "HSE06": 0.09, "DD-PBE0": -0.28, "HISS": -0.01, "HSE06, relaxed": 0.03}, "notes": ["Here, in r²SCAN, the highest filled level lies over the conduction edge or within 0.3 eV of it, so in a larger cell the band may take its electrons.", "The film doesn't go back once this form is undone, but in r²SCAN stays 0.59 eV over where it began, which could hide a gain of its own."]}, {"hydrogen_is": "a hydroxyl", "hydrogen": [{"nearest_O_Å": 0.976, "next_O_Å": 1.9, "between_those_O_Å": 2.76, "nearest_O's_metals": "Zn at 1.98 Å (5 O), In at 2.20 Å (5 O), In at 2.40 Å (4 O)", "Bader_charge_e": 0.61}], "trapped_electrons": {"of_the_highest_filled_level": "In with 4 O has 25% (and gains 0.65 e), In with 5 O has 14% (and gains 0.43 e)", "closest_of_those_metals": "In–In at 2.91 Å, against 3.57 in the perfect film"}, "H's_wavenumbers_cm⁻¹": [3517, 907, 735], "film's_change": {"furthest_move": "O by 1.86 Å", "move_over_0.5_Å": "3 O, 1 Zn and 1 In", "bonds_broken": "2 In–O", "bonds_made": "3 In–O and 1 Zn–O"}, "atoms_within_3.5_Å_xyz": "H 0.00 0.00 0.00; O -0.33 -0.15 -0.91; O 0.51 -0.83 1.63; O -0.63 1.65 1.17; In 1.36 -1.23 -1.82; Ga -0.70 0.24 2.53; Zn -0.39 1.30 -2.27; In -1.71 -2.07 -0.54; O 2.61 -1.11 -0.17; Ga -2.24 1.92 0.21; Ga 2.46 -0.44 1.64; Ga 1.08 2.59 1.04; O -0.01 -2.79 -1.68; O 1.69 0.56 -2.75; O 2.21 1.49 2.05; O -2.10 2.18 -1.63", "formation_energy_eV": {"r²SCAN": 0.37, "HSE06": 0.19, "DD-PBE0": -0.2, "HISS": -0.03, "HSE06, relaxed": 0.16}}], "that_level_with_the_lower_of_H⁻_and_a_hydroxyl_beside_two_trapped_electrons_eV": {"r²SCAN": 0.65, "HSE06": 0.5, "DD-PBE0": 0.11, "HISS": 0.26, "HSE06, relaxed": 0.46}, "methods_agree_on_that_one's_sign": true, "notes": ["The defect was undone at 67 minima of charge +1, and the film gained under 0.05 eV at each."], "run_times": ["rough r²SCAN relaxations of a search, in our DFT code, 138 runs (168 to 169 atoms): 150 to 3,745 s each on 4 vCPUs (AMD EPYC, Intel Xeon).", "rough r²SCAN relaxations of a search, in our DFT code, 13 runs (168 to 169 atoms): 57 to 499 s each on 8 vCPUs (AMD EPYC).", "rough r²SCAN relaxations of a search, in our DFT code, 27 runs (169 atoms): 15 to 73 s each on one H200.", "rough r²SCAN relaxations of a search, in our DFT code, 2 runs (169 atoms): 35 to 43 s each on one H100.", "r²SCAN single points at the search's sites, with the search for lower states, in our DFT code, 5 runs (169 atoms): 14 to 111 s each on one H200.", "r²SCAN single points at the search's sites, with the search for lower states, in our DFT code (169 atoms): 10 s on one H100.", "r²SCAN relaxation and single point, in our DFT code, 10 runs (168 to 169 atoms): 13 to 29 s each on one H200.", "single points in HSE06, DD-PBE0, HISS, with the search for lower states, in our DFT code, 21 runs (168 to 169 atoms): 37 to 76 s each on one H200.", "HSE06 relaxation and single point, in our DFT code, 10 runs (168 to 169 atoms): 20 to 31 s each on one H200.", "single points in r²SCAN, HSE06, DD-PBE0, HISS, with the search for lower states, in our DFT code (168 atoms): 126 s on one H200.", "single points in HSE06, with the search for lower states, in our DFT code (168 atoms): 37 s on one H200.", "the whole cell's rough r²SCAN force constants, by finite differences, in our DFT code, 19 runs (169 atoms): 121 to 187 s each on one H200.", "r²SCAN saddle search and single point, in our DFT code, 11 runs (169 atoms): 13 to 22 s each on one H200.", "HSE06 saddle search and single point, in our DFT code, 12 runs (169 atoms): 28 to 51 s each on one H200.", "r²SCAN saddle search and single point, in our DFT code (169 atoms): 16 s on one H100.", "single points in HSE06, DD-PBE0, HISS, with the search for lower states, in our DFT code, 12 runs (169 atoms): 39 to 61 s each on one H100.", "the molecule H₂ in each method, in our DFT code (2 atoms): 50 s on one H200.", "r²SCAN saddle search and single point, in our DFT code, 8 runs (169 atoms): 225 to 597 s each on 8 vCPUs (AMD EPYC, Intel Xeon).", "HSE06 saddle search and single point, in our DFT code, 8 runs (169 atoms): 27 to 38 s each on one H100.", "the whole cell's rough r²SCAN force constants, by finite differences, in our DFT code, 8 runs (169 atoms): 133 to 179 s each on one H100.", "r²SCAN force constants by finite differences, in our DFT code, 9 runs (169 atoms): 11 to 21 s each on one H200.", "r²SCAN relaxation and single point, in our DFT code, 6 runs (168 to 169 atoms): 163 to 418 s each on 8 vCPUs (AMD EPYC, Intel Xeon).", "HSE06 relaxation and single point, in our DFT code, 3 runs (169 atoms): 27 to 39 s each on one H100.", "r²SCAN force constants by finite differences, in our DFT code, 3 runs (169 atoms): 297 to 1,236 s each on 8 vCPUs (AMD EPYC, Intel Xeon)."]}